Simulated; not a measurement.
{"molecule": "Nb(tBu)Cl4", "what": "The cross section and rate for the ionisation of (tert-butyl)tetrachloroniobium by electrons, with its polarisability, in the gas", "formula": "C4H9Cl4Nb", "ligands": {"tBu": "tert-butyl"}, "about": "Each species is calculated as one molecule in vacuum, in its lowest form found. Molecules are chosen to fill series, and some have never been made.", "series": ["The ions of NbCl4X, in the gas"], "method": {"structure": "The lowest form found of the neutral, a singlet, from starts that the learned potential OrbMol-v2 proposed. It was relaxed in ωB97X-D3(BJ), in PySCF.", "cross_section": "The binary-encounter-Bethe (BEB) model of Kim and Rudd (Phys. Rev. A 50, 3954), a formula with no fitted constant, on the binding and kinetic energies of Hartree–Fock orbitals from PySCF 2.15.1. Those are in def2-TZVP. The level with the largest share (96%) of the orbital that ωB97X-D3(BJ)'s ion lacks is moved to ωB97M-V's vertical ionisation energy, as is any that lies above that, and the others keep Hartree–Fock's energies, which are often too deep. The rates depend strongly on those levels, so they're rougher than the peak. It's the total over all the ions that a collision gives, but leaves out excitation followed by autoionisation. Orbitals of like energies are listed together. Atoms beyond Ne have that basis uncontracted, and SBKJC core potentials, after Huo and Kim (Chem. Phys. Lett. 319, 576). Ionisation from those cores is left out.", "on_G₀W₀'s_levels": "The same sum, on ωB97X-D3(BJ)'s orbitals in that basis, with their binding energies from PySCF's G₀W₀ (density-fitted, by analytic continuation), and with no level moved. Each estimates a band of the photoelectron spectrum, without spin–orbit coupling, though beyond about 20 eV a real band often breaks up into satellites. Levels that DFT puts deeper than 40 eV only keep DFT's energies, and are marked so. A level's make-up is Löwdin's, in the free atoms' orbitals.", "dipole_and_polarisability": "ωB97M-V without its VV10 term, in PySCF, with all electrons in x2c-TZVPPall and diffuse functions. The polarisability is the electronic part alone, from the dipole in small static fields."}, "checks_against_measurements": ["On 1 measured peak cross section of a transition metal's compound, BEB on Hartree–Fock's levels is off by 0.30 Å² (2.0%), but that is too few to judge. BEB on G₀W₀'s levels is off by 9.7%.", "The rates, and the cross sections away from the peak, aren't checked.", "On 23 measured first photoelectron bands of transition metals' compounds (mostly closed shells), G₀W₀ is off by a mean of 0.25 eV (2.6%) and at most 0.7 eV, which passes the limit of 5% that was set beforehand. Their deeper levels aren't checked.", "On 16 measured polarisabilities (of hydrides, halides, three metallocenes and OsO4), ωB97M-V is off by a mean of 0.31 Å³ (3.6%), which passes the limit of 6% that was set beforehand, as do its trends. It had no case like this one, so this counts as unchecked."], "vertical_ionisation_energy_eV": {"ωB97M-V": 9.75, "PBE0-D3(BJ)": 9.5, "r²SCAN-D4": 9.28, "B2GP-PLYP-D3(BJ)": 9.61}, "Hartree–Fock_orbitals_[binding_eV,kinetic_eV,electrons]": [[11.1, 36.1, 2, "moved to the ionisation energy"], [11.6, 26.1, 2], [12.2, 25.6, 4], [12.4, 24.4, 2], [13.0, 25.0, 4], [13.7, 27.3, 2], [13.7, 33.6, 2], [13.9, 28.5, 2], [14.1, 24.3, 2], [14.5, 27.1, 2], [14.7, 22.2, 2], [15.1, 27.3, 4], [15.5, 26.0, 4], [15.9, 26.0, 2], [17.2, 25.8, 4], [17.8, 24.0, 2], [21.1, 35.8, 2], [26.2, 34.8, 4], [29.2, 16.3, 6], [29.9, 18.2, 2], [30.5, 31.1, 2], [50.1, 45.6, 6], [79.7, 31.3, 2], [306.4, 435.9, 8]], "BEB_cross_section_Å²": {"10 eV": 0.0307, "12 eV": 0.339, "15 eV": 2.44, "20 eV": 8.52, "30 eV": 17.1, "50 eV": 24.3, "70 eV": 25.8, "100 eV": 25.1, "200 eV": 19.8, "500 eV": 11.5, "1000 eV": 6.98}, "its_peak": {"eV": 74, "Å²": 25.9}, "BEB_rate_coefficient_for_Maxwellian_electrons_m³_per_s": {"kT = 2 eV": {"value": 3.8e-16, "with_the_methods'_highest_and_lowest_ionisation_energies": [3.8e-16, 4.2e-16]}, "kT = 3 eV": {"value": 3.8e-15, "with_the_methods'_highest_and_lowest_ionisation_energies": [3.8e-15, 4e-15]}, "kT = 5 eV": {"value": 2.9e-14, "with_the_methods'_highest_and_lowest_ionisation_energies": [2.9e-14, 3e-14]}, "kT = 10 eV": {"value": 1.7e-13, "with_the_methods'_highest_and_lowest_ionisation_energies": [1.7e-13, 1.7e-13]}}, "on_G₀W₀'s_levels": {"G₀W₀_levels_[binding_eV,kinetic_eV,electrons,make-up]": [[10.0, 36.9, 2, "42% C 2p, 22% Cl 3p"], [10.7, 26.4, 2, "99% Cl 3p"], [11.3, 25.6, 6, "95% Cl 3p"], [12.0, 25.8, 4, "84% Cl 3p"], [12.5, 32.6, 4, "61% C 2p"], [12.8, 25.6, 4, "68% Cl 3p"], [13.2, 27.6, 2, "72% Cl 3p"], [13.5, 24.0, 2, "56% Cl 3p"], [13.8, 27.7, 2, "48% C 2p, 35% H 1s"], [13.9, 27.1, 4, "66% Cl 3p"], [14.2, 24.7, 2, "40% C 2p, 26% Cl 3p"], [14.6, 26.8, 2, "44% C 2p, 25% H 1s"], [15.7, 26.3, 4, "66% C 2p, 26% H 1s"], [16.2, 24.2, 2, "66% C 2p, 24% H 1s"], [18.6, 36.6, 2, "37% C 2p, 30% C 2s"], [22.9, 35.6, 4, "48% C 2s, 32% H 1s"], [24.5, 16.6, 6, "90% Cl 3s"], [25.2, 22.0, 2, "60% Cl 3s, 20% C 2s"], [25.7, 27.3, 2, "41% C 2s, 28% Cl 3s"], [44.5, 45.4, 6, "97% Nb 4p", "DFT's"], [69.9, 31.3, 2, "97% Nb 4s", "DFT's"], [280.3, 435.5, 8, "99% C 1s", "DFT's"]], "BEB_cross_section_Å²": {"12 eV": 0.645, "15 eV": 4.25, "20 eV": 11.6, "30 eV": 21.4, "50 eV": 28.9, "70 eV": 30.2, "100 eV": 29.0, "200 eV": 22.5, "500 eV": 13.0, "1000 eV": 7.8}, "its_peak": {"eV": 70, "Å²": 30.2}, "BEB_rate_coefficient_for_Maxwellian_electrons_m³_per_s": {"kT = 2 eV": 5.9e-16, "kT = 3 eV": 5.6e-15, "kT = 5 eV": 4e-14, "kT = 10 eV": 2.1e-13}, "agreement": "Its first level, at 10.01 eV, is 3% above ωB97M-V's vertical ionisation energy. Its peak is 17% above that on Hartree–Fock's levels, and its rate at kT = 3 eV is 48% above theirs."}, "in_ωB97M-V": {"dipole_moment_D": 3.31, "mean_polarisability_Å³": 23.1}, "atoms_in_ωB97X-D3(BJ)_Å": "Nb 0.000 0.000 0.000; C 0.654 2.179 -1.729; C 0.219 0.728 -1.998; C -1.098 0.675 -2.793; C 1.290 -0.038 -2.795; H 0.805 2.686 -2.699; H 1.607 2.237 -1.178; H -0.108 2.751 -1.176; H -1.530 -0.338 -2.812; H -0.885 0.964 -3.837; H -1.853 1.361 -2.391; H 1.272 0.325 -3.838; H 1.092 -1.121 -2.819; H 2.298 0.116 -2.392; Cl 2.215 -0.647 0.123; Cl 0.451 1.456 1.723; Cl -0.667 -2.167 0.048; Cl -2.196 0.709 0.131", "run_times": ["ωB97X-D3(BJ) relaxations of a neutral species, with its vibrations, and its single points in four functionals and with spin–orbit coupling, and its ions at that structure, its Hartree–Fock orbitals and its dipole in small fields, in PySCF (18 atoms): 1,365 s on 16 vCPUs (Intel Xeon).", "ωB97X-D3(BJ) single points of a neutral and its cation, with the neutral's Hartree–Fock orbitals and G0W0 levels, in PySCF (18 atoms): 424 s on 16 vCPUs (AMD EPYC)."]}